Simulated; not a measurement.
{"formula": "C7H7Cl2CuNO", "space_group": "P-1", "property": "electric field gradients and quadrupole couplings", "method": {"name": "r²SCAN+rVV10", "program": "dft", "known_error": "In our tests on 74 crystals, none a known magnet or with a U, 83 quadrupole couplings lay typically 10% from the measured ones, but small ones can be far off, and in four salts with nearly degenerate d orbitals Fe's Mössbauer splittings were mostly 1.6 to 3 times too large."}, "notes": ["The gradients are for atoms at rest. Vzz is the tensor's principal value of largest size. A coupling is the size of eQVzz/h, for the isotope's tabulated quadrupole moment Q (Stone, IAEA, INDC(NDS)-0833, 2021). A site's number counts its element's sites in the structure's order.", "The gradients are those of the magnetic state, whose order, uneven filling of the orbitals or slight distortion can give a site a gradient or an asymmetry that the structure's symmetry forbids. Where it makes a site's atoms differ, the largest is given. An NQR line leaves out the hyperfine field of that order, which would split it.", "Our tests had no ²H, and no ¹⁴N in a molecule. Where water or a CH₃, NH₃ or NH₄ group turns, a measured coupling is an average, and can be far smaller.", "The remaining notes are on the crystal's structure and ground state.", "r²SCAN binds monovalent Cu in oxides too weakly against divalent Cu and the metal, by about 0.1 eV for each Cu atom in our test against measurement. So it makes Cu₂O unstable against CuO and Cu, though the real one is stable. r²SCAN binds monovalent Cu in halides too weakly against divalent Cu and the metal, by 0.3 to 0.5 eV for each Cu atom in our tests against measurement. So it makes the real CuCl, CuBr and CuI unstable, and halides with less Cu too stable.", "Without a U, the gap in r²SCAN+rVV10 of a compound with moments on an open d shell can be several times too narrow.", "r²SCAN+rVV10 can choose the wrong magnetic order, or give one to a crystal that really has none."], "caution": "Some of these results are doubtful; see the notes after them.", "values": {"sites": {"N": {"Vzz_1e21_V_per_m2": -5.63, "asymmetry": 0.11, "isotope": "14N", "quadrupole_coupling_size_MHz": 2.78, "highest_NQR_line_MHz": 2.16}, "H1": {"Vzz_1e21_V_per_m2": 2.73, "asymmetry": 0.03, "isotope": "2H", "quadrupole_coupling_size_MHz": 0.189, "highest_NQR_line_MHz": 0.143}, "H2": {"Vzz_1e21_V_per_m2": 2.71, "asymmetry": 0.03, "isotope": "2H", "quadrupole_coupling_size_MHz": 0.188, "highest_NQR_line_MHz": 0.142}, "H3": {"Vzz_1e21_V_per_m2": 2.81, "asymmetry": 0.04, "isotope": "2H", "quadrupole_coupling_size_MHz": 0.194, "highest_NQR_line_MHz": 0.148}, "H4": {"Vzz_1e21_V_per_m2": 2.73, "asymmetry": 0.06, "isotope": "2H", "quadrupole_coupling_size_MHz": 0.189, "highest_NQR_line_MHz": 0.145}, "H5": {"Vzz_1e21_V_per_m2": 2.73, "asymmetry": 0.05, "isotope": "2H", "quadrupole_coupling_size_MHz": 0.189, "highest_NQR_line_MHz": 0.144}, "H6": {"Vzz_1e21_V_per_m2": 2.68, "asymmetry": 0.03, "isotope": "2H", "quadrupole_coupling_size_MHz": 0.185, "highest_NQR_line_MHz": 0.14}, "H7": {"Vzz_1e21_V_per_m2": 2.77, "asymmetry": 0.05, "isotope": "2H", "quadrupole_coupling_size_MHz": 0.191, "highest_NQR_line_MHz": 0.146}, "Cu": {"Vzz_1e21_V_per_m2": -10.5, "asymmetry": 0.27, "Vzz_axis": "at 84° to its shortest bond (to N)", "isotope": "63Cu", "quadrupole_coupling_size_MHz": 55.7, "highest_NQR_line_MHz": 28.2}, "C1": {"Vzz_1e21_V_per_m2": 3.78, "asymmetry": 0.19}, "C2": {"Vzz_1e21_V_per_m2": -2.2, "asymmetry": 0.77}, "C3": {"Vzz_1e21_V_per_m2": 5.6, "asymmetry": 0.4}, "C4": {"Vzz_1e21_V_per_m2": 4.23, "asymmetry": 0.11}, "C5": {"Vzz_1e21_V_per_m2": 3.69, "asymmetry": 0.86}, "C6": {"Vzz_1e21_V_per_m2": 3.54, "asymmetry": 0.17}, "C7": {"Vzz_1e21_V_per_m2": 1.17, "asymmetry": 0.36}, "O": {"Vzz_1e21_V_per_m2": -12.9, "asymmetry": 0.12, "isotope": "17O", "quadrupole_coupling_size_MHz": 8.0, "highest_NQR_line_MHz": 2.39}, "Cl1": {"Vzz_1e21_V_per_m2": 13.5, "asymmetry": 0.21, "isotope": "35Cl", "quadrupole_coupling_size_MHz": 26.7, "highest_NQR_line_MHz": 13.5}, "Cl2": {"Vzz_1e21_V_per_m2": 11.9, "asymmetry": 0.74, "isotope": "35Cl", "quadrupole_coupling_size_MHz": 23.4, "highest_NQR_line_MHz": 12.7}}}, "structure": {"cell": {"a": 7.668, "b": 7.87, "c": 8.222, "alpha": 103.22, "beta": 112.06, "gamma": 105.14}, "sites": [["N", "2i", 0.1069, 0.3345, 0.2019], ["H", "2i", 0.0761, 0.3308, 0.7847], ["H", "2i", 0.2169, 0.1025, 0.6561], ["H", "2i", 0.2474, 0.9482, 0.328], ["H", "2i", 0.2963, 0.5024, 0.1289], ["H", "2i", 0.3319, 0.045, 0.092], ["H", "2i", 0.3539, 0.9544, 0.6617], ["H", "2i", 0.3792, 0.1015, 0.8766], ["Cu", "2i", 0.2635, 0.4655, 0.4812], ["C", "2i", 0.0311, 0.284, 0.8821], ["C", "2i", 0.0663, 0.8161, 0.8576], ["C", "2i", 0.0977, 0.8548, 0.7014], ["C", "2i", 0.1468, 0.8691, 0.1793], ["C", "2i", 0.1556, 0.3823, 0.0749], ["C", "2i", 0.1961, 0.9223, 0.047], ["C", "2i", 0.2737, 0.0139, 0.7297], ["O", "2i", 0.0358, 0.2499, 0.4615], ["Cl", "2i", 0.3553, 0.6062, 0.7852], ["Cl", "2i", 0.4821, 0.7161, 0.4741]], "relaxed_in": "r²SCAN+rVV10", "starting_structure": "a measured one from the Crystallography Open Database"}, "ground_state": {"method": "r²SCAN+rVV10", "program": "dft", "energy_above_hull_meV_per_atom": 213, "magnetic_order": "ferromagnetic", "kind_of_order_is_decided_in_this_method": false}, "notes_on_the_results": {"notes": ["By Löwdin's projections, Cu's d orbitals hold 9.36 electrons, and dxy + dx²−y² − (dxz + dyz)/2 − dz² is −0.53, with z along the axis of Vzz. These counts move charge from anions to cations, so they compare only between sites with like neighbours, and to about 0.03 electron. A positive imbalance makes Vzz more positive, but uneven p orbitals, which aren't counted, often outweigh it.", "Where the asymmetry is near 1, Vzz's sign and axis say little.", "The remaining notes are on the crystal's structure and ground state.", "Its volume ends 6% smaller than in the measured structure from which it began. The calculation leaves out thermal and zero-point expansion.", "The magnetic order is undecided, since the lowest states are too close to rank with confidence.", "The gap depends on the order: in r²SCAN+rVV10 and on the same k-points, another state, with opposed spins and no net moment, has a gap that is 0.05 eV wider."]}, "run_times": {"this_property": ["r²SCAN+rVV10 single point with electric field gradients (38 atoms, 120 k-points, spin-polarised): 76 s on 16 vCPUs (AMD EPYC).", "r²SCAN+rVV10 single point (38 atoms, 120 k-points, spin-polarised): 84 s on 16 vCPUs (AMD EPYC).", "Together these used 43 vCPU-minutes."]}}